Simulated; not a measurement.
{"formula": "CaNi2(PO4)2", "space_group": "C2/c", "property": "refractive index and optical absorption", "method": {"name": "r²SCAN+U by independent particles, moved to HSE06's gap, without excitons, local fields, phonons or spin–orbit coupling", "program": "dft", "known_error": "We have no test on magnets, and in our tests on 54 other crystals with direct gaps over 1.2 eV, it missed the refractive index measured below the gap by 3% on average."}, "notes": ["In a magnet one shift for all transitions is crude, and those within an ion's own shell, which colour many such crystals, are missing.", "The onsets share the error of HSE06's gap. In our tests on 44 magnetic insulators of 3d metals, HSE06 missed the measured gap, mostly an edge of absorption, by 0.7 eV on average, and was usually too wide.", "The remaining notes are on the crystal's structure and ground state.", "In our tests on oxides of divalent Mn or Ni, the gap in r²SCAN with a U was mostly too narrow, by up to 1.8 eV.", "r²SCAN+U can choose the wrong magnetic order, or give one to a crystal that really has none."], "structure": {"cell": {"a": 16.704, "b": 4.939, "c": 16.78, "beta": 117.89}, "sites": [["Ca", "8f", 0.1561, 0.1635, 0.1439], ["Ni", "4c", 0.25, 0.25, 0], ["Ni", "4e", 0, 0.1386, 0.25], ["Ni", "8f", 0.0955, 0.205, 0.4603], ["P", "8f", 0.0144, 0.2927, 0.6117], ["P", "8f", 0.217, 0.223, 0.3688], ["O", "8f", 0.0219, 0.3975, 0.1293], ["O", "8f", 0.0537, 0.1248, 0.6982], ["O", "8f", 0.0861, 0.2177, 0.9515], ["O", "8f", 0.0726, 0.2212, 0.5654], ["O", "8f", 0.119, 0.2389, 0.3545], ["O", "8f", 0.2253, 0.3222, 0.2877], ["O", "8f", 0.2237, 0.0873, 0.5505], ["O", "8f", 0.2465, 0.4344, 0.1038]], "relaxed_in": "r²SCAN+U (U = 2.4 eV on Ni)", "starting_structure": "a calculated one from the Materials Project"}, "values": {"refractive_index_at_long_wavelengths": 1.71, "electronic_permittivity": 2.91, "refractive_index_at_589_nm": 1.72, "refractive_index_at_589_nm_by_polarisation": {"at 43° from a": 1.72, "at 8° from b": 1.73, "at 17° from c": 1.73}, "birefringence_at_long_wavelengths": 0.015, "birefringence_at_589_nm": 0.016, "abbe_number": 52, "onset_of_direct_absorption_at_1_per_μm_eV": 4.95, "onset_above_band_gap_eV": 0.43, "onset_of_direct_absorption_at_10_per_μm_eV": 5.47, "direct_absorption_at_589_nm_per_μm": 0, "efficiency_of_an_ideal_solar_cell_0.5_μm_thick_by_direct_absorption_percent": 0.0}, "ground_state": {"method": "r²SCAN+U", "program": "dft", "energy_above_hull_meV_per_atom": 12, "magnetic_order": "antiferromagnetic"}, "notes_on_the_results": {"notes": ["Every transition is moved up by 1.24 eV, which makes the least direct gap 4.52 eV, as in HSE06. That is also its band gap.", "The transition across r²SCAN+U's least direct gap is forbidden or nearly so: its Kane energy 2|p|²/m is under 0.01 eV. No transition at that point up to 3.0 eV higher has a mean Kane energy of 1 eV.", "Direct absorption that is under 1 per μm, but can still matter in a thick piece, begins at the least direct gap of 4.52 eV.", "Some polarisation reaches 1 per μm at 4.85 eV, and at 5.09 eV all of them do, a spread of 0.24 eV. The first polarisation lies at 59° from c and the last at 29° from c, 41° apart. In between, the strongest absorption falls back to 0.85 per μm, at 4.90 eV.", "Up to 12 eV, the mean ε₂, smoothed by 0.1 eV, has a peak of 0.84 at 6.7 eV."]}, "run_times": {"this_property": ["HSE06 single point with band energies (104 atoms, 4 k-points, bands at 3 k-points, spin-polarised): 3.6 min on 32 vCPUs (AMD EPYC).", "r²SCAN+U single point with independent-particle optics (104 atoms, 60 k-points, 812 bands, k·p interpolation between the k-points, spin-polarised): 9.3 min on 32 vCPUs (AMD EPYC).", "r²SCAN+U single point with independent-particle optics (104 atoms, 60 k-points, 1 k-point for the optics, 272 empty bands, spin-polarised): 24 min on 32 vCPUs (AMD EPYC).", "Together these used 20 vCPU-hours."]}}